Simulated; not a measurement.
{"formula": "YZrBi", "space_group": "I4/mmm", "property": "Bader charges", "method": {"name": "r²SCAN+rVV10, with Bader's analysis of the density", "program": "our DFT code", "known_error": "In our tests on over 100 crystals, our DFT code's and VASP's mean charges of an element differed by 0.01 e in the median, and by about 0.3 e at most, in perchlorates, where our DFT code's match a calculation with all the electrons."}, "notes": ["A Bader charge is not an oxidation state: in a salt it's usually smaller, and in an alloy it also counts how the atoms share the space.", "Our own script averages the atoms' charges, and gives any maximum of the density on a bond between two like atoms of a non-metal or metalloid to those atoms.", "Electrons between the atoms, as in an electride, count as an atom's unless the density has a maximum there.", "The values leave out spin–orbit coupling."], "caution": "The crystal's structure or ground state is in some doubt; see the notes after the results.", "values": {"mean_charges_e": {"Y": 1.45, "Zr": 0.49, "Bi": -1.94}, "mean_basin_volumes_Å3": {"Y": 18.5, "Zr": 21.5, "Bi": 38.8}}, "structure": {"cell": {"a": 4.318, "c": 16.908}, "sites": [["Y", "4e", 0, 0, 0.176], ["Zr", "4c", 0, 0.5, 0], ["Bi", "4e", 0, 0, 0.3657]], "relaxed_in": "r²SCAN+rVV10", "starting_structure": "a calculated one, made by putting other elements into a structure from the Materials Project or the Crystallography Open Database and relaxing it with the learned potential PET-OMat"}, "ground_state": {"method": "r²SCAN+rVV10", "program": "our DFT code", "energy_above_hull_meV_per_atom": 53, "magnetic_order": "antiferromagnetic"}, "notes_on_the_results": {"notes": ["The remaining notes are on the crystal's structure and ground state.", "DFT often gives a metal weak moments that the real one lacks, so this one's may not be real.", "In its magnetic order, a distortion strains the crystal by up to 0.2%, which is averaged out in the structure that is given."]}, "run_times": {"this_property": ["Our DFT code, r²SCAN+rVV10 single point with Bader charges, 2 runs (12 atoms, 288 k-points, spin-polarised): 96 s to 2.0 min each on 16 vCPUs (Intel Xeon)."]}}